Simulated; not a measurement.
{"formula": "Ba2RhCu2", "space_group": "R-3m", "property": "relaxed structure and formation energy", "method": {"name": "r²SCAN+rVV10", "program": "dft", "known_error": "On layered crystals in our tests, it missed measured formation enthalpies by 0.08 eV per atom and volumes by 1.9% on average. Its competing phases and elements may have used any of our builds. Put on one zero, their energies agreed within 0.13 meV per atom in nine of ten, but about one magnetic run in fifty ended in another state."}, "notes": ["A learned potential took the relaxation's first steps, and DFT finished it. No distortion of lower symmetry was looked for, except any that an order of spins or orbitals brings, so the crystal may be unstable against one.", "The hull is built from a list of measured and predicted phases of these elements, in the same method. Most of those were relaxed by a learned potential and then loosely by DFT, which in a few left the potential's cell as it was.", "In our tests the cohesive energies of 22 transition metals missed by 0.4 eV per atom on average, and a compound carries its elements' errors in proportion.", "The states at the Fermi level are averaged over about 0.1 eV.", "The formation energy is relative to bcc Ba, fcc Rh and fcc Cu.", "Our list of phases has no other structure of this formula, so none was compared."], "caution": "Some of these results are doubtful; see the notes after them.", "structure": {"cell": {"a": 4.314, "c": 27.882}, "sites": [["Ba", "6c", 0, 0, 0.424], ["Rh", "3a", 0, 0, 0], ["Cu", "6c", 0, 0, 0.3197]], "relaxed_in": "r²SCAN+rVV10", "before_relaxation": {"source": "a calculated one from the Alexandria database", "space_group": "R-3m", "cell": {"a": 4.384, "c": 28.621}, "sites": [["Ba", "6c", 0, 0, 0.4229], ["Rh", "3a", 0, 0, 0], ["Cu", "6c", 0, 0, 0.3192]]}}, "values": {"formation_energy_eV_per_atom": -0.074, "energy_above_hull_meV_per_atom": 64, "cohesive_energy_eV_per_atom": 3.78, "band_gap_eV": 0.0, "states_at_fermi_level_per_eV_per_atom": 0.72, "unenhanced_sommerfeld_coefficient_mJ_per_K2_per_mol_of_atoms": 1.69, "density_g_per_cm3": 5.59, "volume_Å3_per_atom": 29.96, "magnetic_order": "none", "dimensions_of_bonding": 2, "is_polar": false, "nearest_neighbours_Å": {"Rh–Cu": 2.52, "Ba–Cu": 2.91}, "neighbours": {"Ba": "4 Cu (1 at 2.91 and 3 at 3.29 Å)", "Rh": "6 Cu at 2.52 Å", "Cu": "3 Rh at 2.52 Å, 3 Cu at 2.60 Å and 4 Ba (1 at 2.91 and 3 at 3.29 Å)"}, "shortest_distances_of_other_pairs_Å": {"Ba–Rh": 3.55}, "lowest_mixture_of_other_formulas": [{"formula": "Ba2RhCu", "space_group": "P6_3/mmc", "share_of_atoms": 0.8, "formation_energy_eV_per_atom": -0.172, "structure_is_from": "OQMD"}, {"formula": "Cu", "share_of_atoms": 0.2}], "energy_above_that_mixture_meV_per_atom": 64}, "notes_on_the_results": {"notes": ["In a separate calculation of its elastic constants at 0 K, a strain lowered the structure's energy, so it came out mechanically unstable. These values are for it undistorted.", "The strongest bonds, judged by their lengths, form layers, and the shortest contact between those is Ba–Ba at 4.24 Å.", "No lower state came from starting with parallel spins. The first, coarse run had moments, which died in the relaxation.", "The Ba–Ba contact of 4.24 Å isn't counted as a bond, but is at most 5% longer than the bonds in Ba metal, so the crystal's bonding may well be three-dimensional after all."]}, "run_times": {"relaxation_and_ground_state": ["The learned potential PET-MAD, first guess at the structure, which DFT may not use (5 atoms): 11 s on 4 vCPUs (AMD EPYC).", "r²SCAN+rVV10 single point, 5 runs (5 atoms): from 8 s (256 k-points, light settings) to 14 s (722 k-points) on 4 vCPUs (AMD EPYC), summing to 60 s.", "r²SCAN+rVV10 relaxation (5 atoms, 338 k-points, spin-polarised, 6 steps): 20 s on 16 vCPUs (AMD EPYC).", "r²SCAN+rVV10 single point with band energies (5 atoms, 392 k-points, bands at 156 k-points): 10 s on 16 vCPUs (AMD EPYC).", "Together these used 13 vCPU-minutes."]}}